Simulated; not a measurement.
{"formula": "CsCa3Cu4Cl12", "space_group": "R32", "property": "plasma frequency and Fermi velocity", "method": {"name": "r²SCAN+U+rVV10 (U = 3 eV on Cu)", "program": "The DFT code and BoltzTraP2 26.3.1", "known_error": "In our tests on 28 metals, its plasma frequencies missed the measured ones by 13% in the median and were mostly too high, most of all in the magnets Fe and FeSn, at 1.7 and 2.6 times the measured."}, "notes": ["BoltzTraP2 interpolated the bands from 146 irreducible k-points. The sums over the Fermi surface are at 300 K, without spin–orbit coupling. The plasma frequency is Drude's, unscreened. All electrons are taken to have one mean free path λ, which isn't calculated. Correlations that make electrons heavier are left out.", "These figures depend on the U, and this method can leave a real Mott insulator metallic.", "These are the figures of the magnetic order that is given, and can change much with that order.", "The remaining notes are on the crystal's structure and ground state.", "r²SCAN+U+rVV10 can choose the wrong magnetic order, or give one to a crystal that really has none."], "caution": "Some of these results are doubtful; see the notes after them.", "structure": {"cell": {"a": 14.104, "c": 9.932}, "sites": [["Cs", "3a", 0, 0, 0], ["Ca", "9d", 0.5642, 0, 0], ["Cu", "3b", 0, 0, 0.5], ["Cu", "9e", 0.4259, 0, 0.5], ["Cl", "9e", 0.5871, 0, 0.5], ["Cl", "9e", 0.8418, 0, 0.5], ["Cl", "18f", 0.052, 0.2222, 0.1811]], "relaxed_in": "r²SCAN+U+rVV10 (U = 3 eV on Cu)", "starting_structure": "a calculated one from the Alexandria database"}, "values": {"plasma_frequency_eV": 0.3, "rms_fermi_velocity_1e5_m_per_s": 0.33, "resistivity_times_mean_free_path_1e-16_ohm_m2": 218, "lowest_plasma_frequency_eV": 0.14, "highest_plasma_frequency_eV": 0.35, "resistivity_times_mean_free_path_along_best_axis_1e-16_ohm_m2": 162, "resistivity_times_mean_free_path_along_worst_axis_1e-16_ohm_m2": 675, "spin_polarisation_of_current_percent": -100}, "ground_state": {"method": "r²SCAN+U+rVV10", "program": "dft", "energy_above_hull_meV_per_atom": 100, "magnetic_order": "ferromagnetic", "kind_of_order_is_decided_in_this_method": false}, "notes_on_the_results": {"notes": ["The plasma frequency is 0.35 eV in the ab plane and 0.14 along c, with a root mean square of 0.30.", "The resistivity times λ is 162 × 10⁻¹⁶ Ω m² in the ab plane and 675 along c, with a harmonic mean of 218.", "The mean plasma frequency is 0.00 eV for the majority spin and 0.30 eV for the minority spin, which add in squares. In these sums the two spins have 0.00 and 0.86 states per eV and atom. With one relaxation time, the current's spin polarisation is 100%, in favour of the minority spin.", "A plasma frequency under 0.2 eV may be mostly the k-mesh's noise.", "The remaining notes are on the crystal's structure and ground state.", "The magnetic order is undecided, since the lowest states are too close to rank with confidence.", "The ground state's Fermi level lies less than 0.1 eV below a gap of about 3.8 eV, with 1 hole between them for every 20 atoms. A functional without exact exchange, or a high symmetry, can spread out a carrier that the real crystal traps.", "The crystal comes out as a metal with its U, which suits insulators: a U favours moments, and an order of charges or orbitals that would open a gap can be missed."]}, "run_times": {"this_property": ["r²SCAN+U+rVV10 single point with band energies, 5 runs (20 atoms, 6×6×6 k-mesh, spin-polarised): from 1.7 min (bands at 26 k-points) to 5.3 min (bands at 320 k-points) on 16 vCPUs (Intel Xeon), summing to 17 min.", "BoltzTraP2, band interpolation and Boltzmann transport, 3 runs (20 atoms, 7 bands): from 2 s (26 irreducible k-points) to 3 s (55 irreducible k-points) on 4 vCPUs (AMD EPYC), summing to 7 s.", "Together these used 4.5 vCPU-hours."]}}